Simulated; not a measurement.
{"formula": "La4FeGa3O12", "space_group": "P-1", "property": "relaxed structure and formation energy", "method": {"name": "r²SCAN+U (U = 2.5 eV on Fe)", "program": "dft", "known_error": "On oxides and halides with a U in our tests, it missed measured formation enthalpies by 0.03 eV per atom and volumes by 1% on average. Its competing phases and elements may have used any of our builds. Put on one zero, their energies agreed within 0.13 meV per atom in nine of ten, but about one magnetic run in fifty ended in another state."}, "notes": ["A learned potential took the relaxation's first steps, and DFT finished it. No distortion of lower symmetry was looked for, except any that an order of spins or orbitals brings, so the crystal may be unstable against one.", "The hull is built from a list of measured and predicted phases of these elements, in the same method. Most of those were relaxed by a learned potential and then loosely by DFT, which in a few left the potential's cell as it was.", "The energies of the metals with a U, and of O₂, F₂ and Cl₂, each have a shift that is fitted to measured formation enthalpies.", "A label such as La1 counts that element's sites, in the structure's order.", "The relaxed crystal is itself among the listed phases, one from the Materials Project.", "In our tests on oxides, the gap in r²SCAN with a U missed measured ones by 0.5 eV on average, and was about as often too wide as too narrow.", "r²SCAN+U can choose the wrong magnetic order, or give one to a crystal that really has none."], "structure": {"cell": {"a": 5.534, "b": 5.525, "c": 7.81, "alpha": 90.03, "beta": 89.97, "gamma": 89.99}, "sites": [["La", "2i", 0.0063, 0.476, 0.2511], ["La", "2i", 0.4947, 0.9754, 0.2509], ["Fe", "1a", 0, 0, 0], ["Ga", "1b", 0, 0, 0.5], ["Ga", "1e", 0.5, 0.5, 0], ["Ga", "1h", 0.5, 0.5, 0.5], ["O", "2i", 0.0706, 0.9893, 0.747], ["O", "2i", 0.223, 0.7174, 0.038], ["O", "2i", 0.2258, 0.7247, 0.4613], ["O", "2i", 0.2749, 0.225, 0.4615], ["O", "2i", 0.2826, 0.2217, 0.0378], ["O", "2i", 0.4276, 0.4893, 0.749]], "relaxed_in": "r²SCAN+U (U = 2.5 eV on Fe)", "before_relaxation": {"source": "a calculated one from the Materials Project", "space_group": "P-1", "cell": {"a": 5.574, "b": 5.598, "c": 7.889, "alpha": 89.94, "beta": 89.97, "gamma": 89.98}, "sites": [["La", "2i", 0.0089, 0.4683, 0.2509], ["La", "2i", 0.4927, 0.9677, 0.2506], ["Fe", "1a", 0, 0, 0], ["Ga", "1b", 0, 0, 0.5], ["Ga", "1e", 0.5, 0.5, 0], ["Ga", "1h", 0.5, 0.5, 0.5], ["O", "2i", 0.0783, 0.9839, 0.7479], ["O", "2i", 0.2193, 0.7151, 0.0427], ["O", "2i", 0.2191, 0.718, 0.4564], ["O", "2i", 0.2816, 0.2181, 0.4568], ["O", "2i", 0.2849, 0.218, 0.0422], ["O", "2i", 0.4194, 0.4836, 0.7491]]}}, "values": {"formation_energy_eV_per_atom": -2.997, "energy_above_hull_meV_per_atom": 6, "band_gap_eV": 2.75, "density_g_per_cm3": 7.04, "volume_Å3_per_atom": 11.94, "magnetic_order": "antiferromagnetic", "kind_of_order_is_decided_in_this_method": true, "net_moment_μB_per_formula_unit": 0.0, "dimensions_of_bonding": 3, "is_polar": false, "nearest_neighbours_Å": {"Ga–O": 1.97, "Fe–O": 2.01, "La–O": 2.41}, "neighbours": {"La1 and La2": "9 O at 2.41 to 2.99 Å [more O from 3.13 Å]", "Fe": "6 O at 2.01 Å [FeO₆ octahedron]", "Ga1, Ga2 and Ga3": "6 O at 1.97 to 2.00 Å [GaO₆ octahedron]", "O1": "1 Ga at 1.97 Å, 1 Fe at 2.01 Å (Ga–O–Fe 157°) and 3 La (1 at 2.41, 1 at 2.61 and 1 at 2.98 Å)", "O2 and O5": "1 Ga at 1.97 Å, 1 Fe at 2.01 Å (Ga–O–Fe 158°) and 3 La at 2.45 to 2.80 Å", "O3 and O4": "2 Ga at 1.98 to 1.99 Å (159° apart) and 3 La at 2.46 to 2.82 Å", "O6": "2 Ga at 1.99 and 2.00 Å (157° apart) and 3 La (1 at 2.41, 1 at 2.60 and 1 at 2.99 Å)"}, "shortest_distances_of_other_pairs_Å": {"La–Ga": 3.27, "La–Fe": 3.28, "La–La": 3.86, "Fe–Ga": 3.91, "Ga–Ga": 3.91}, "lowest_mixture_of_other_formulas": [{"formula": "LaGaO3", "space_group": "Pnma", "share_of_atoms": 0.75, "formation_energy_eV_per_atom": -3.054, "structure_is_from": "the Materials Project"}, {"formula": "LaFeO3", "space_group": "Pnma", "share_of_atoms": 0.25, "formation_energy_eV_per_atom": -2.848, "structure_is_from": "the Materials Project"}], "energy_above_that_mixture_meV_per_atom": 6}, "notes_on_the_results": {"notes": ["Through its 9 O, La1 shares faces with 1 Fe and 1 Ga, edges with 6 La, 1 Fe and 5 Ga, and corners with 6 La. Through its 9 O, La2 shares faces with 2 Ga, edges with 6 La, 2 Fe and 4 Ga, and corners with 6 La. Through its 6 O, Fe shares faces with 2 La, edges with 6 La, and corners with 6 Ga. Through its 6 O, Ga1 shares faces with 2 La, edges with 6 La, and corners with 2 Fe and 4 Ga (Ga–O–Ga 159°). Through its 6 O, Ga2 shares faces with 2 La, edges with 6 La, and corners with 4 Fe and 2 Ga (Ga–O–Ga 157°). Through its 6 O, Ga3 shares faces with 2 La, edges with 6 La, and corners with 6 Ga (Ga–O–Ga 157 to 159°).", "The formation energy is relative to double hcp La, Fe's fitted energy, α-Ga and O₂'s fitted energy.", "Another structure of this formula, one from the Materials Project in space group P-1 too, lies 3 meV per atom above the crystal, which counts as a tie, and has nearly the same volume.", "Occupations of the d shells' natural orbitals, out of 1 for each spin, with U = 2.5 eV on Fe: Fe, majority 1.00 × 3, 0.99 × 2 and minority 0.26, 0.25, 0.10 × 2, 0.09.", "Whether the band gap is direct is left open, since the calculated cell, of 40 atoms, is nearly 4 copies of a smaller one, whose bands it folds together."]}, "run_times": {"relaxation_and_ground_state": ["The learned potential PET-OMat, first guess at the structure, which DFT may not use (20 atoms): 10 s on 4 vCPUs (AMD EPYC).", "r²SCAN+U single point, 13 runs (spin-polarised): from 6 s (40 atoms, 12 k-points, light settings) to 33 s (40 atoms, 90 k-points) on 16 vCPUs (AMD EPYC), summing to 3.0 min.", "r²SCAN+U single point, 4 runs (20 atoms, 24 k-points, light settings): from 21 s to 22 s (both of those: spin-polarised) on 4 vCPUs (AMD EPYC), summing to 86 s.", "r²SCAN+U relaxation, 2 runs (20 atoms, 36 k-points, spin-polarised, 6 steps): 19 to 22 s each on 16 vCPUs (AMD EPYC).", "r²SCAN+U search for the lowest filling of the orbitals (20 atoms, 12 k-points, spin-polarised, light settings): 25 s on 4 vCPUs (AMD EPYC).", "r²SCAN+U single point with band energies, 2 runs (40 atoms, 90 k-points, spin-polarised): 70 s (bands at 59 k-points) and 1.8 min (bands at 94 k-points) on 16 vCPUs (AMD EPYC).", "Together these used 1.9 vCPU-hours."]}}